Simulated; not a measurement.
{"formula": "ZrO2", "space_group": "P4_2/nmc", "property": "point defect", "of": {"defect": "Si on O's site"}, "method": {"name": "DD-RSH-CAM supercell at one k-point, with the atoms relaxed from where r²SCAN left them after a search in PBEsol, and corrected for its size, with r²SCAN's changes of energy in a larger supercell of 144 atoms", "program": "VASP 6.6.1, with our DFT code for the band gap and the permittivities, and pydefect 0.10.1 for the correction", "known_error": "This sort of defect wasn't checked systematically, but donors' levels deeper than 0.1 eV were 0.4 eV from measured ones on average, and anion vacancies' 0.2 eV; those tests had no larger supercell and no relaxation in the hybrid. This method failed a later check on impurities of many sorts, though it would have passed without the cases in Ge. It missed 6 of 24 measured levels, and we allowed at most a fifth. With each missed one put at a band edge, it was off by 19% of the gap on average, and a guess of mid-gap by 28%. That leaves out 82 more, which it hadn't settled or hadn't been run for. Of the 17 in hosts other than Ge it missed 3, and was off by 14%, against that guess's 25%."}, "notes": ["Charges from +4 to −2 were calculated, in a supercell of 60 atoms whose images lie 9.6 Å apart. There, at one mean-value k-point, away from Γ, VASP relaxed 30 defect structures with PBEsol, and then, with r²SCAN, the best at each charge that the defect held. A relaxation stops, often at its first step in the second functional, once it is predicted to gain under 4 meV more in the first or 8 meV in the second, and that gain is counted. One that runs out of steps may have up to 50 meV left. The size correction (after Kumagai and Oba) uses a static permittivity of 18 to 75 by axis.", "The remaining notes are on the crystal's structure and ground state.", "The gap in r²SCAN is typically 20 to 30% too narrow, by our tests."], "caution": "Some of these results are doubtful; see the notes after them.", "values": {"host_band_gap_eV": 6.66, "stable_charges": [4, -2], "further_charges_may_be_stable": true, "transition_levels": [{"charges": "+4/-2", "above_valence_band_eV": 5.13, "below_conduction_band_eV": 1.52}]}, "structure": {"origin_choice": 2, "cell": {"a": 3.601, "c": 5.228}, "sites": [["Zr", "2a", 0.75, 0.25, 0.75], ["O", "4d", 0.25, 0.25, 0.0532]], "relaxed_in": "r²SCAN", "starting_structure": "a calculated one from the Materials Project"}, "ground_state": {"method": "r²SCAN", "program": "our DFT code", "energy_above_hull_meV_per_atom": 27, "magnetic_order": "none"}, "notes_on_the_results": {"notes": ["VASP then relaxed the perfect cell and eight of the defect's structures in DD-RSH-CAM, on the same lattice. The perfect cell's atoms moved by up to 0.02 Å, which gained 0.04 eV, and the defect's structures were given the same moves beforehand. The valence-band top is the perfect cell's highest level, moved by r²SCAN's step from its k-point to the true top. The gap of 6.66 eV is DD-RSH-CAM's by our DFT code on r²SCAN's structure, plus the 0.04 eV by which relaxing widened it at the cell's k-point. DD-RSH-CAM's share of exact exchange falls from 100% at short range to 20% at long range, which is the inverse of the crystal's electronic permittivity, and is half way between at 0.3 Å. Where a band edge is made of d levels whose shell isn't full, DD-RSH-CAM's gap can be far too wide: by 1 to 3 eV in the monoxides from MnO to NiO (Liu et al., 2020, J. Phys.: Condens. Matter 32, 015502). In our tests it is 0.7 eV too wide in TiO₂, whose shell is empty, and in LiCoO₂, whose cobalt has no moment, it is 6.5 eV where HSE06 gives 4.2.", "With r²SCAN, VASP also relaxed the states that are stable or nearly so in a larger supercell, of 144 atoms whose images lie 12.7 Å apart, and corrected them likewise. That changed their energies by +0.27 eV at +4, 0.00 eV at +3, −0.15 eV at +2, −0.25 eV at +1, 0.00 eV at 0, −0.04 eV at −1 and −0.29 eV at −2. DD-RSH-CAM wasn't run in that cell, and its energies at those charges are given the same changes.", "As the Fermi level rises through the gap, the defect's charge goes from +4 to −2. (+4/−2) lies 5.13 eV above the valence-band top and 1.52 eV below the conduction-band bottom. It takes more than one electron at once (negative U), and there the charge +3 lies 0.16 eV higher, +2 lies 0.78 eV higher, +1 lies 0.55 eV higher, 0 lies 0.49 eV higher and −1 lies 0.53 eV higher.", "Counting from the valence-band top, the study from r²SCAN's energies, in HSE06's gap of 5.7 eV, has (+4/−2) at 4.53 eV. That puts (+4/−2) 1.18 eV below HSE06's conduction-band bottom.", "At a charge of −2, it has 4 Zr at 2.44 to 2.68 Å and 4 O at 2.75 to 2.95 Å, where O had 4 Zr at 2.06 to 2.41 Å and 4 O at 2.62 Å, and lies 0.6 Å off the site. At a charge of +4, it has 5 O at 1.70 to 1.91 Å, where O had 4 Zr at 2.06 to 2.41 Å (of which 4 Zr are now 2.59 to 4.21 Å away), and lies 1.7 Å off the site.", "At a charge of 0 it can rearrange, but the best such structure that was found misses being stable by 0.49 eV where it comes nearest: it has 1 O at 1.86 Å and 1 Zr at 2.52 Å, where O had 4 Zr at 2.06 to 2.41 Å (of which 3 Zr are now 2.55 to 3.89 Å away), and lies 1.4 Å off the site, and one O atom has moved 0.8 Å away from the defect's site.", "The defect's own relaxation in DD-RSH-CAM gained 0.05 eV at +4, 0.09 eV at +3, 0.12 eV at +2, 0.06 eV at +1, 0.09 eV at 0, 0.08 eV at −1 and 0.07 eV at −2.", "The following capture's numbers are only for information, and aren't settled, since one of its two states isn't counted as stable. At a charge of +3 the defect can capture a hole from the valence-band top, which frees 5.30 eV. The atoms then move, by 4.9 amu^½ Å in mass-weighted distance, and give 0.51 eV to phonons, so the emission peaks at 4.79 eV. Of that relaxation, 0.33 eV is the correction for the cell's size, mostly for the ions' polarisation beyond it. The motion and its forces are only those within the cell. By the forces that set off that motion, the phonons' mean energy is 97 meV, and so the Huang–Rhys factor is 5.3. That makes the band 0.52 eV wide at half its height in the cold, and 0.54 eV at 300 K. The two states' parabolas cross 11.2 eV up, which is the classical barrier to capture without light. Any error in DD-RSH-CAM's gap passes into these energies. This capture is at the level (+4/+3), 5.30 eV above the valence-band top and 1.36 eV below the conduction-band bottom. That isn't among the levels above, since the state at a charge of +3 misses being stable by 0.16 eV where it comes nearest. In that state, with one unpaired electron and 67% of the atoms' spin on four Zr, it has 3 O at 1.68 Å, where O had 4 Zr at 2.06 to 2.41 Å (of which 4 Zr are now 2.63 to 4.39 Å away), and lies 1.8 Å off the site.", "No charge more positive than +4 was calculated, though it may reach one, so a level may be missing. Only the nearest neighbours are listed, so longer bonds may be left out.", "The functionals r²SCAN, HSE06 and DD-RSH-CAM agree that this defect can turn positive (a donor level) or negative (an acceptor level), and that it is stable at a charge of +4 and −2. A level counts here however deep it is, and needn't dope the crystal. Further charges may be stable in each. The one level that can be compared is (+4/−2): r²SCAN, HSE06 and DD-RSH-CAM put it 79%, 80% and 77% of the way up their gaps, and differ by 3% of the gap. These results aren't independent: each hybrid starts from r²SCAN's structures and spins and tries no other charge, and r²SCAN takes HSE06's band edges.", "The remaining notes are on the crystal's structure and ground state.", "The crystal lies 27 meV per atom above another structure of this formula, a measured one (COD 2300296) in space group P2_1/c."]}, "run_times": {"this_property": ["Our DFT code, r²SCAN DFPT permittivity and Born charges with their ground state (6 atoms, 150 k-points, further k-points of its own for the field's response): 7 s on 4 vCPUs (AMD EPYC).", "Our DFT code, RPA@r²SCAN dielectric matrix at one q-point with its ground state (6 atoms, 8 k-points, 609 empty bands, 150 eV screening cutoff): 5 s on 4 vCPUs (AMD EPYC).", "Our DFT code, DD-RSH-CAM single point (6 atoms, 72 k-points): 10 s on 16 vCPUs (AMD EPYC).", "Our DFT code, DD-RSH-CAM's screened stand-in single point with band energies (6 atoms, 72 k-points, bands at 4 k-points): 15 s on 16 vCPUs (AMD EPYC).", "Our DFT code, r²SCAN single point (6 atoms, 150 k-points): 6 s on 4 vCPUs (Intel Xeon).", "Our DFT code, HSE06 single point with band energies (6 atoms, 72 k-points, bands at 4 k-points): 11 s on 16 vCPUs (AMD EPYC).", "Our DFT code, r²SCAN single point with band energies (6 atoms, 256 k-points, bands at 4 k-points): 9 s on 4 vCPUs (Intel Xeon).", "Our DFT code, r²SCAN DFPT Γ-point phonons, permittivity and Born charges with their ground state (6 atoms, 150 k-points, further k-points of its own for the field's response): 19 s on 4 vCPUs (AMD EPYC).", "pydefect, finite-size charge corrections, 52 runs: 2 to 5 s each on 4 vCPUs, summing to 2.2 min.", "Its runs, timed or not, include those on the perfect crystal, and the semilocal search for the defect's structures."]}}